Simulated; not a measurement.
{"formula": "Ba4NiTa10O30", "space_group": "C2", "property": "band gap and magnetic moments under pressure", "method": {"name": "r²SCAN+U (U = 2.4 eV on Ni), from cells of slightly less and more volume with the shape and atoms relaxed, at 0 K", "program": "dft", "known_error": "In our tests of r²SCAN on nine mostly stiff crystals without moments, the gap's dE/d ln V was on average 1.0 eV from the measured one and its dE/dP 7 meV per GPa, though a soft crystal's error per GPa can be many times that, and those tests say nothing of a magnet's slopes."}, "notes": ["The slopes leave out spin–orbit coupling, which can change them.", "The remaining notes are on the crystal's structure and ground state.", "In our tests on oxides of divalent Mn or Ni, the gap in r²SCAN with a U was mostly too narrow, by up to 1.8 eV.", "r²SCAN+U can choose the wrong magnetic order, or give one to a crystal that really has none.", "With a U, an order of the d orbitals can distort a crystal far more than it really does."], "caution": "Some of these results are doubtful; see the notes after them.", "structure": {"cell": {"a": 12.816, "b": 15.197, "c": 7.797, "beta": 127.18}, "sites": [["Ba", "2a", 0, 0, 0], ["Ba", "2a", 0, 0.4093, 0], ["Ba", "2b", 0, 0.0133, 0.5], ["Ba", "2b", 0, 0.4195, 0.5], ["Ni", "2a", 0, 0.7372, 0], ["Ta", "4c", 0.0001, 0.2085, 0.7493], ["Ta", "4c", 0.1821, 0.5868, 0.9352], ["Ta", "4c", 0.1846, 0.5848, 0.4365], ["Ta", "4c", 0.1865, 0.8383, 0.9361], ["Ta", "4c", 0.1868, 0.8367, 0.4401], ["O", "2a", 0, 0.2267, 0], ["O", "2b", 0, 0.1895, 0.5], ["O", "4c", 0.0002, 0.8742, 0.2852], ["O", "4c", 0.0006, 0.537, 0.2355], ["O", "4c", 0.1279, 0.1114, 0.3583], ["O", "4c", 0.1293, 0.3022, 0.4068], ["O", "4c", 0.1296, 0.7067, 0.9201], ["O", "4c", 0.1324, 0.1141, 0.9029], ["O", "4c", 0.1321, 0.301, 0.8519], ["O", "4c", 0.1388, 0.8377, 0.142], ["O", "4c", 0.1406, 0.7051, 0.3596], ["O", "4c", 0.1648, 0.5797, 0.666], ["O", "4c", 0.1991, 0.5616, 0.1987], ["O", "4c", 0.2053, 0.8311, 0.707], ["O", "4c", 0.2462, 0.9555, 0.0164], ["O", "4c", 0.2469, 0.9547, 0.4784]], "relaxed_in": "r²SCAN+U (U = 2.4 eV on Ni)", "starting_structure": "a calculated one from the Materials Project"}, "values": {"gap_slope_with_pressure_meV_per_GPa": null, "gap_slope_with_log_volume_eV": null, "least_direct_gap_slope_with_log_volume_eV": null, "log_moment_slope_with_log_volume": null, "hydrostatic_bulk_modulus_GPa": 164}, "ground_state": {"method": "r²SCAN+U", "program": "dft", "energy_above_hull_meV_per_atom": 25, "band_gap_eV": 2.95, "band_gap_with_spin_orbit_eV": 2.93, "magnetic_order": "ferromagnetic", "kind_of_order_is_decided_in_this_method": false}, "notes_on_the_results": {"notes": ["With 2% less and more volume (steps of 0.02 in ln V), and the shape and atoms relaxed, in the same magnetic order, the pressure changes by +3.43 and −3.15 GPa, which is a bulk modulus of 164 GPa. Each 1% of volume changes a by 0.34%, b by 0.30% and c by 0.35%, and the angles too.", "The r²SCAN+U gap changes by +48 meV when squeezed and by −36 meV when stretched. Those make no single slope. The squeezed side alone gives a dE/d ln V of −2.41 eV and the stretched side −1.82, and neither counts as a result.", "The least direct gap is given no slope, since the cell folds the bands of a smaller one.", "The moments are too weak for a slope, at 0.046 μB per atom. From the squeezed cell to the stretched one, the integral of the spin density's size is 0.046, 0.046 and 0.046 μB per atom.", "A small strain leads to a lower energy, so the structure may be unstable, and these results are for it with its symmetry kept.", "The remaining notes are on the crystal's structure and ground state.", "The crystal's relaxation began in space group Imm2 with 45 atoms in the primitive cell, and didn't keep that symmetry.", "The magnetic order is undecided, since the lowest states are too close to rank with confidence. The spins lie 7.8 Å or more apart and hardly couple, so they would be paramagnetic at all but the lowest temperatures.", "The gap depends on the order: in r²SCAN+U and on the same k-points, another state, with opposed spins and no net moment, has a gap that is 0.08 eV wider."]}, "run_times": {"this_property": ["r²SCAN+U relaxation in a fixed cell, 9 runs (45 atoms, 72 k-points, spin-polarised): from 98 s (1 step) to 16 min (6 steps) on 16 vCPUs, summing to 49 min.", "r²SCAN+U single point with band energies, 3 runs (45 atoms, 72 k-points, bands at 43 k-points, spin-polarised): 2.2 to 4.1 min each on 16 vCPUs, summing to 8.8 min.", "Together these used 16 vCPU-hours."]}}